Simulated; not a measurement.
{"series": "Loss of allyl from M(allyl)(hfac) as a radical, in the gas", "what_changes": "the central atom, M", "about": "These values are gathered from the members' own records, and the series may have further members that aren't given here. A pair of members is compared in the methods that have both. The methods disagree on it if two put it in opposite orders, each by more than any stated margin, and it's otherwise too close to tell if one is within that margin. Signs are counted likewise. A percentage is null where the mean size is within the margin. Agreement between methods doesn't show that they're right.", "quantities": [{"quantity": "the reaction's enthalpy at 298 K, in kJ/mol", "methods_and_checks": ["Single points, in Gaussian bases, on PBE0-D3(BJ) structures, with shared vibrational and spin–orbit terms. CCSD(T) is in a triple-zeta basis, with MP2's correction to quadruple zeta. A member may never have been made. The check that follows covers only the members that are marked as within it. On 30 measured transition metals' bond enthalpies (nearly all to F, Cl or methyl, and none of them to Zr or Hf), ωB97M-V is off by a mean of 18 kJ/mol (4.8%), and passes the marks that were set beforehand."], "members": [{"member": "Ni(allyl)(hfac)", "note": "ωB97M-V's reaction energy is 57 kJ/mol below CCSD(T)'s 307 (both electronic), so the main value is unsure. The DFT code warned of Ni(allyl)(hfac) in CCSD(T) (large singles), so that method's value is less sure. The DFT code warned of allyl in CCSD(T) (reference not lowest), so that method's value is less sure. Its own record has more doubts.", "ωB97M-V": 238.7, "PBE0-D3(BJ)": 232.1, "r²SCAN-D4": 276.9, "ωB97M(2)": 328.1, "CCSD(T)": 295.2}, {"member": "Pd(allyl)(hfac)", "note": "ωB97M-V's reaction energy is 37 kJ/mol below CCSD(T)'s 328 (both electronic), so the main value is unsure. The DFT code warned of allyl in CCSD(T) (reference not lowest), so that method's value is less sure.", "ωB97M-V": 277.7, "PBE0-D3(BJ)": 282.0, "r²SCAN-D4": 297.8, "ωB97M(2)": 317.6, "CCSD(T)": 315.1}], "agreement": {"margin": 4.0, "all methods": {"on_each_member's_sign": {"agree": 2, "disagree": 0}, "on_each_pair's_order": {"agree": 0, "disagree": 1}}, "PBE0-D3(BJ) against ωB97M-V": {"on_each_member's_sign": {"agree": 2, "disagree": 0}, "on_each_pair's_order": {"agree": 1, "disagree": 0}, "mean_difference": -1.15, "mean_absolute_difference_as_percent_of_the_mean_size": 2.1, "mean_absolute_difference_in_changes_between_members_as_percent_of_their_mean_size": 27.9}, "r²SCAN-D4 against ωB97M-V": {"on_each_member's_sign": {"agree": 2, "disagree": 0}, "on_each_pair's_order": {"agree": 1, "disagree": 0}, "mean_difference": 29.2, "mean_absolute_difference_as_percent_of_the_mean_size": 11.3, "mean_absolute_difference_in_changes_between_members_as_percent_of_their_mean_size": 46.4}, "ωB97M(2) against ωB97M-V": {"on_each_member's_sign": {"agree": 2, "disagree": 0}, "on_each_pair's_order": {"agree": 0, "disagree": 1}, "mean_difference": 64.7, "mean_absolute_difference_as_percent_of_the_mean_size": 25.0, "mean_absolute_difference_in_changes_between_members_as_percent_of_their_mean_size": 126.9}, "CCSD(T) against ωB97M-V": {"on_each_member's_sign": {"agree": 2, "disagree": 0}, "on_each_pair's_order": {"agree": 1, "disagree": 0}, "mean_difference": 47.0, "mean_absolute_difference_as_percent_of_the_mean_size": 18.2, "mean_absolute_difference_in_changes_between_members_as_percent_of_their_mean_size": 49.0}}}]}